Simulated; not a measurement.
{"formula": "Ti2VGa", "space_group": "Ama2", "property": "magnetic ground state among collinear orders", "method": {"name": "r²SCAN", "program": "dft", "known_error": "On metals of V to Ni other than oxides and halides in our tests, it told rightly whether a magnet has a net moment or is an antiferromagnet in 82 of 96, made strong magnets' net moments 14% too large on average, and gave moments to 13 of 22 that have no magnetic order. Its competing phases and elements may have used any of our builds. Put on one zero, their energies agreed within 0.13 meV per atom in nine of ten, but about one magnetic run in fifty ended in another state."}, "notes": ["The moments are spins alone, and a site's is that within a sphere whose radius is about 0.4 of its atom's shortest bond.", "A label such as Ti1 counts that element's sites, in the structure's order.", "Plain r²SCAN's moments in the antiferromagnetic metals that we tested were about right where the measured ones are large, but 1 to 2 μB too high where those are about 2 μB or less. Plain r²SCAN also gives moments, small or large, to many metals that have no magnetic order."], "caution": "Some of these results are doubtful; see the notes after them.", "values": {"magnetic_order": "antiferromagnetic", "kind_of_order_is_decided_in_this_method": true, "net_moment_μB_per_formula_unit": 0.0, "site_moments_μB": {"Ti1": [0.21, -0.21, 0.0], "Ti2": [0.66, -0.66, 0.33, -0.33], "V": [1.62, -1.62, 1.48, -1.48], "Ga": [0.04, -0.04, 0.0]}, "list_of_orders": [{"order": "spins opposed in all of the Ti2–V pairs at 2.47 Å, half at 2.51 Å and all at 3.05 Å (0.4 to 0.6 μB on only half of the Ti)", "energy_meV_per_magnetic_atom": -39}, {"order": "spins opposed in half of the Ti2–V pairs at 2.47 Å, all at 2.51 Å and all at 3.05 Å (0.2 to 0.7 μB on only half of the Ti)", "energy_meV_per_magnetic_atom": -14.3}, {"order": "spins opposed in all of the Ti2–V pairs at 2.47 Å, none at 2.51 Å and all at 3.05 Å (0.5 μB on only half of the Ti)", "energy_meV_per_magnetic_atom": -10.7}, {"order": "parallel spins (0.4 μB on only half of the Ti)", "energy_meV_per_magnetic_atom": 0}]}, "structure": {"cell": {"a": 4.987, "b": 7.065, "c": 7.059}, "sites": [["Ti", "4a", 0, 0, 0], ["Ti", "4b", 0.25, 0.1264, 0.3824], ["V", "4b", 0.25, 0.3725, 0.1292], ["Ga", "4b", 0.25, 0.2487, 0.7534]], "relaxed_in": "r²SCAN", "starting_structure": "a calculated one from the Open Quantum Materials Database"}, "ground_state": {"method": "r²SCAN", "program": "dft", "energy_above_hull_meV_per_atom": null}, "notes_on_the_results": {"notes": ["By their coarse meshes of k-points, the list's energies can be several meV off.", "Spins are opposed in half of the V–V pairs at 3.08 Å.", "This is the lowest state found from 12 collinear starts. The list's distances and energies, per V, are from rougher runs with fewer k-points, on the structure relaxed from parallel spins. The order that ends lowest has all of Ti2–V at 2.47 Å, half at 2.51 Å, all of Ti1–V at 3.03 Å and all of Ti2–V at 3.05 Å opposed. With the two compared states relaxed and with the full k-points, this state lies 50 meV per V below parallel spins. The list leaves out further states, from +6.2 up.", "In its magnetic order, a distortion shifts atoms by up to 0.04 Å, which is averaged out in the structure that is given."]}}